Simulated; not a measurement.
{"formula": "CePd5Al2", "space_group": "I4/mmm", "property": "electric field gradients and quadrupole couplings", "method": {"name": "r²SCAN", "program": "our DFT code", "known_error": "In our tests on 74 crystals, none a known magnet or with a U, 83 quadrupole couplings lay typically 10% from the measured ones, but small ones can be far off, and in four salts with nearly degenerate d orbitals Fe's Mössbauer splittings were mostly 1.6 to 3 times too large."}, "notes": ["The gradients are for atoms at rest. Vzz is the tensor's principal value of largest size. A coupling is the size of eQVzz/h, for the isotope's tabulated quadrupole moment Q (Stone, IAEA, INDC(NDS)-0833, 2021). A site's number counts its element's sites in the structure's order.", "Spin–orbit coupling is left out, which can move the gradients at and beside Ce. In our tests it moved some heavy elements' by next to nothing, and Bi's in Bi₂Se₃ by over half.", "The remaining notes are on the crystal's structure and ground state.", "r²SCAN leaves the 4f electron of trivalent Ce at the Fermi level, which can make an insulator a metal. A partly filled 4f shell has several states in r²SCAN, and a calculation can end in one that is up to 0.1 eV per atom above the lowest.", "r²SCAN can give a metal moments that are too large, or that the real one lacks, and can choose the wrong order."], "caution": "Some of these results are doubtful; see the notes after them.", "structure": {"cell": {"a": 4.165, "c": 14.954}, "sites": [["Ce", "2a", 0, 0, 0], ["Pd", "2b", 0, 0, 0.5], ["Pd", "8g", 0, 0.5, 0.1467], ["Al", "4e", 0, 0, 0.2535]], "relaxed_in": "r²SCAN", "starting_structure": "a calculated one from the Materials Project"}, "values": {"sites": {"Ce": {"Vzz_1e21_V_per_m2": null}, "Pd1": {"Vzz_1e21_V_per_m2": -15.1, "asymmetry": 0.08, "isotope": "105Pd", "quadrupole_coupling_size_MHz": 241, "highest_NQR_line_MHz": 72.2}, "Pd2": {"Vzz_1e21_V_per_m2": -4.37, "asymmetry": 0.21, "isotope": "105Pd", "quadrupole_coupling_size_MHz": 69.7, "highest_NQR_line_MHz": 20.7}, "Al": {"Vzz_1e21_V_per_m2": -0.47, "asymmetry": 0.01, "Vzz_axis": "along c", "isotope": "27Al", "quadrupole_coupling_size_MHz": 1.67, "highest_NQR_line_MHz": 0.502}}}, "ground_state": {"method": "r²SCAN", "program": "our DFT code", "energy_above_hull_meV_per_atom": 0, "magnetic_order": "ferromagnetic", "kind_of_order_is_decided_in_this_method": false}, "notes_on_the_results": {"notes": ["In 10²¹ V/m², Vzz comes out as −4.94 (asymmetry 0.17) at Ce. That isn't given as a value, since the f shell may be partly filled, and this calculation can't be relied on for which of its orbitals are filled.", "By Löwdin's projections, Al's p orbital along the axis of Vzz holds 0.84 electrons, and the two across it 0.73 each on average. These counts move charge from anions to cations, so they compare only between sites with like neighbours, and to about 0.03 electron. In our tests an imbalance of under 0.2 electron followed the gradient poorly.", "The gradient at Pd1 and Pd2 is what is left of large parts that cancel. In our repeats of gradients over 0.3 × 10²¹ V/m² that passed our other checks, our DFT code's and VASP's sizes differed by over a quarter at 3 of 36 sites of Pd and 12 of 55 of Pt.", "At Pd1 and Pd2, a coarser mesh of k-points may change the gradient by up to a quarter, or by 0.04 × 10²¹ V/m² where it is small.", "The gradients are those of the magnetic state, whose order, uneven filling of the orbitals or slight distortion can give a site a gradient or an asymmetry that the structure's symmetry forbids. Where it makes a site's atoms differ, the largest is given. Vzz runs from −4.37 to −4.18 at Pd2. An NQR line leaves out the hyperfine field of that order, which would split it."]}, "run_times": {"this_property": ["Our DFT code, r²SCAN single point with electric field gradients, 2 runs (16 atoms, spin-polarised): 2.3 min (392 k-points) and 4.4 min (768 k-points) on 16 vCPUs (Intel Xeon).", "Our DFT code, r²SCAN single point with electric field gradients, with its SCF unconverged (16 atoms, 392 k-points, spin-polarised): 8.3 min on 16 vCPUs (Intel Xeon).", "Our DFT code, r²SCAN single point, with its SCF unconverged (16 atoms, 392 k-points, spin-polarised): 8.1 min on 16 vCPUs (Intel Xeon).", "Our DFT code, r²SCAN single point (16 atoms, 392 k-points, spin-polarised): 11 min on 32 vCPUs (Intel Xeon).", "Together these used 12 vCPU-hours."]}}